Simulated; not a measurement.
{"formula": "ScAu3Zn2", "space_group": "P-3m1", "property": "plasma frequency and Fermi velocity", "method": {"name": "r²SCAN", "program": "The DFT code and BoltzTraP2 26.3.1", "known_error": "In our tests on 28 metals, its plasma frequencies missed the measured ones by 13% in the median and were mostly too high, most of all in the magnets Fe and FeSn, at 1.7 and 2.6 times the measured."}, "notes": ["BoltzTraP2 interpolated the bands from 2234 irreducible k-points. The sums over the Fermi surface are at 300 K, without spin–orbit coupling. The plasma frequency is Drude's, unscreened. All electrons are taken to have one mean free path λ, which isn't calculated. Correlations that make electrons heavier are left out."], "structure": {"cell": {"a": 4.527, "c": 11.422}, "sites": [["Sc", "2d", "1/3", "2/3", 0.1725], ["Au", "2c", 0, 0, 0.2721], ["Au", "2d", "1/3", "2/3", 0.4276], ["Au", "2d", "1/3", "2/3", 0.9266], ["Zn", "1a", 0, 0, 0], ["Zn", "1b", 0, 0, 0.5], ["Zn", "2d", "1/3", "2/3", 0.6734]], "relaxed_in": "r²SCAN", "starting_structure": "a calculated one from the Alexandria database"}, "values": {"plasma_frequency_eV": 5.39, "rms_fermi_velocity_1e5_m_per_s": 7.3, "resistivity_times_mean_free_path_1e-16_ohm_m2": 13.1, "lowest_plasma_frequency_eV": 4.33, "highest_plasma_frequency_eV": 5.84, "resistivity_times_mean_free_path_along_best_axis_1e-16_ohm_m2": 11.2, "resistivity_times_mean_free_path_along_worst_axis_1e-16_ohm_m2": 19.6}, "ground_state": {"method": "r²SCAN", "program": "dft", "energy_above_hull_meV_per_atom": 45, "magnetic_order": "none"}, "notes_on_the_results": {"notes": ["The plasma frequency is 5.84 eV in the ab plane and 4.33 along c, with a root mean square of 5.39. On their own k-mesh, these sums have 0.35 states per eV and atom at the Fermi level.", "The resistivity times λ is 11.2 × 10⁻¹⁶ Ω m² in the ab plane and 19.6 along c, with a harmonic mean of 13.1."]}, "run_times": {"this_property": ["r²SCAN single point with band energies (12 atoms, 243 k-points, bands at 50 k-points): 18 s on 4 vCPUs (AMD EPYC).", "r²SCAN single point with band energies, 10 runs (12 atoms, 243 k-points): from 12 s (bands at 119 k-points) to 35 s (bands at 320 k-points) on 16 vCPUs, summing to 3.4 min.", "BoltzTraP2, band interpolation and Boltzmann transport, 5 runs (12 atoms, 8 bands): from 11 s (50 irreducible k-points) to 52 s (2,234 irreducible k-points) on 4 vCPUs (AMD EPYC), summing to 1.9 min.", "Together these used 63 vCPU-minutes."]}}